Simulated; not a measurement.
{"material": "amorphous Si₂N₂O", "defect": "Ba in place of Si", "method": "These results are calculated by density functional theory, in the hybrid HSE06 unless a key names another functional. The film is modelled by 6 periodic cells, with no surface, which were chosen from 32 for a low energy, a wide gap and few dangling bonds. First the learned potential PET-MAD-S 1.6 quenched 1 from the melt at about 60 K/ps, with springs to keep hot anions from pairing; learned NEP potentials quenched 5 from the melt at about 4 K/ps and a chosen density, with springs against gas molecules, and the learned PET-MAD-S 1.6 annealed those. r²SCAN then aged each by keeping whichever of over 100 local disturbances lowered it, and r²SCAN+rVV10 relaxed it to zero stress. Plain r²SCAN then relaxed its atoms once more. Each site is a random Si atom of a cell. The film only relaxes about the defect, and isn't melted or annealed with it, so an impurity that was there during growth may be bonded otherwise. Our plane-wave PAW DFT code relaxed each charge at fixed volume and spin, first in r²SCAN (500 eV) from distorted starts and from the neighbouring charges' structures, and then in HSE06 (450 eV) from the best of those, at the k-point (¼, ¼, ¼), with Γ too for the band edges. Spin–orbit coupling and zero-point motion are left out. Charged cells have Kumagai and Oba's correction, and vertical levels that of Gake et al., both in our own code, with the film's dielectric constants from perturbation theory in r²SCAN, at Γ in one to three of its cells. A carrier that is trapped away from the defect gets a point charge of its own, even in a neutral cell. Where such a neutral has one pair and no spin, the defect's point charge is shifted by the dipole of the ions' moves. With a distant carrier the correction is rough, and can be off by more than the error stated below.", "known_error": "In our tests, mostly on vacancies, H and main-group guests in oxides and nitrides, a site's thermodynamic level in HSE06 moved by 0.05 eV in VASP at the same structures (root mean square), by 0.2 in a cell four times as large, and by 0.2 with 60% more starts, which moved a mean of six sites by 0.1. Most hardly moved, and a few by 1 eV or more. Those starts moved HSE06's vertical levels by 0.4 eV, and formation energies in both HSE06 and r²SCAN by 0.2, apart from two sites in Si₃N₄. Where we compared them, HSE06's gaps of such cells lay from about 1.5 eV under measured ones (SiO₂ and AlN) to about 1 over (Nb₂O₅), so whether a level near an edge is in a real film's gap isn't settled.", "check_against_measurements": "We found no measured level of an identified defect in an amorphous nitride. In HSE06, eleven vertical levels in amorphous oxides were 0.9 eV from measured absorption, photoemission and detrapping energies (root mean square), which misses our bar of 0.6, though an absorption also has the attraction that these leave out. The error in a change was 1.2 eV, against 2.1 for predicting none. HSE06's thermodynamic levels in two silicate glasses failed against redox potentials in melts: under 80% of pairs were in order, and changes were worse than predicting none. A melt compensates each charge and these cells don't, and the errors follow the defect's charge, by about 1 eV for each unit.", "definitions": "A level is the Fermi level at which two relaxed charges are equal in energy, whatever barrier lies between them. A vertical level keeps the atoms of its first charge, and has no attraction between electron and hole. Each method's edges are its own highest filled and lowest empty levels of the same cell with nothing added. They can be tail states, and they and the film's own traps can lie on the miscoordinated atoms that a fast quench leaves. U is the level at which a charge gains an electron less that at which it loses one. It is given only at sites where every carrier is on or beside the defect, and the spin on the Ba changes in both steps with no bond between anions made or broken, so its mean needn't be the difference of the mean levels. A carrier counts as spread if under about half of it lies in a sphere of 15 atoms' volume. So small a cell can't hold a shallow, hydrogen-like state. A state with no unpaired electron is spin-restricted. Each method has its own state of each charge, which is the lowest that it found before any correction, except that one with a spread carrier has to be 0.7 eV lower to count, and one with a carrier trapped elsewhere 0.5 eV. Charges that weren't tried can be lower, as the film itself can trap further carriers. A bond is any contact within 0.45 Å of the covalent radii's sum that no third atom bridges at over 80°. But two cations, or two anions, that have two N or O neighbours in common count as bonded only if they share a filled orbital near the gap. Formation energies have the Fermi level at the method's own valence edge, and exchange atoms with bcc Ba and Si. They leave out what the glass itself gained, where undoing the defect shows a gain. If the Ba held all the change, its formal valence would be the charge plus 4. An atom's spin or share is that in its Voronoi cell. Where a state lists contacts between the film's cations, two that have an N or O neighbour in common appear only if they share a filled orbital near the gap. A real bond can be missing from that list.", "charges_tried": ["0", "−1", "−2"], "site": "2 of 6", "place_angstrom": [2.97, 7.76, 3.92], "bonds_of_the_Si_that_was_there_in_r2scan": "O at 1.61, N at 1.71, N at 1.75, N at 1.76 Å", "the_host_cells_atoms_by_number_of_bonds_in_r2scan": {"N": {"3": 44}, "O": {"2": 21, "3": 1}, "Si": {"4": 43, "5": 1}}, "structure_before_relaxing_made_from_the_r2scan_host": {"lattice_angstrom": [[11.263, -0.016, 0.034], [-0.017, 10.903, 0.056], [0.034, 0.056, 10.665]], "positions_angstrom": {"N1": [6.02, 0.72, 3.54], "N2": [8.65, 7.94, 7.77], "N3": [4.71, 7.51, 4.01], "N4": [7.74, 3.04, 8.18], "N5": [6.32, 3.41, 5.76], "N6": [2.37, 7.29, 5.45], "N7": [6.5, 10.7, 0.97], "N8": [9.62, 5.68, 1.91], "N9": [10.69, 3.6, 8.2], "N10": [6.73, 6.62, 5.93], "N11": [1.25, 10.53, 1.09], "N12": [2.36, 8.03, 0.31], "N13": [1.79, 3.39, 8.07], "N14": [4.74, 6.95, 9.86], "N15": [2.64, 7.97, 8.29], "N16": [6.69, 5.69, 8.48], "N17": [4.61, 8.49, 6.54], "N18": [7.08, 6.24, 0.83], "N19": [3.99, 10.61, 2.2], "N20": [11.16, 1.14, 9.6], "N21": [6.16, 3.87, 10.51], "N22": [10.05, 3.63, 3.53], "N23": [0.13, 8.1, 6.72], "N24": [7.45, 0.67, 6.04], "N25": [9.88, 1.01, 4.5], "N26": [3.45, 3.3, 0.99], "N27": [0.91, 2.76, 0.24], "N28": [10.05, 10.53, 7.37], "N29": [9.3, 9.41, 5.38], "N30": [0.41, 9.38, 9.29], "N31": [7.08, 8.58, 10.02], "N32": [9.05, 10.04, 9.87], "N33": [0.37, 3.45, 5.36], "N34": [3.88, 5.75, 7.33], "N35": [4.93, 4.99, 4.56], "N36": [2.87, 6.47, 2.73], "N37": [0.07, 6.18, 4.13], "N38": [4.34, 9.75, 10.13], "N39": [4.14, 2.52, 3.79], "N40": [4.3, 4.11, 8.98], "N41": [4.5, 10.82, 5.25], "N42": [9.05, 2.83, 6.14], "N43": [6.81, 9.15, 4.66], "N44": [0.33, 7.7, 1.61], "O45": [0.87, 5.58, 6.73], "O46": [2.13, 9.99, 6.81], "O47": [8.67, 4.71, 10.08], "O48": [5.34, 8.25, 1.4], "O49": [2.15, 9.01, 3.32], "O50": [10.62, 1.09, 1.84], "O51": [9.45, 7.24, 10.31], "O52": [1.65, 5.37, 0.57], "O53": [4.24, 11.06, 7.78], "O54": [6.55, 0.19, 8.98], "O55": [9.15, 7.69, 3.39], "O56": [7.66, 3.94, 2.01], "O57": [3.64, 3.22, 6.32], "O58": [5.13, 4.85, 2.14], "O59": [8.9, 5.35, 7.1], "O60": [8.79, 10.11, 2.89], "O61": [8.21, 1.54, 2.19], "O62": [2.38, 0.68, 3.57], "O63": [4.5, 1.57, 9.88], "O64": [5.68, 2.27, 1.63], "O65": [7.86, 5.13, 4.17], "O66": [1.39, 3.97, 2.74], "Si67": [9.17, 3.78, 7.54], "Si68": [4.98, 9.83, 1.1], "Si69": [5.76, 7.96, 5.31], "Si70": [3.78, 10.08, 6.59], "Si71": [7.27, 4.25, 9.29], "Si72": [7.35, 10.28, 10.2], "Si73": [10.47, 6.95, 2.75], "Si74": [2.31, 10.43, 2.49], "Si75": [4.16, 0.69, 3.67], "Si76": [7.44, 2.35, 6.53], "Si77": [3.55, 8.22, 9.74], "Si78": [7.74, 6.49, 7.34], "Si79": [1.84, 6.79, 1.35], "Si80": [8.65, 8.37, 9.45], "Si81": [8.77, 5.95, 0.44], "Si82": [6.52, 4.7, 1.21], "Si83": [4.6, 3.12, 10.29], "Si84": [6.26, 10.78, 5.0], "Si85": [4.7, 3.4, 5.12], "Si86": [1.82, 3.86, 1.15], "Si87": [3.39, 7.29, 6.86], "Si88": [8.44, 8.99, 4.02], "Si89": [8.8, 4.58, 2.96], "Si90": [10.44, 10.63, 9.03], "Si91": [3.3, 4.08, 7.65], "Si92": [0.54, 2.77, 9.19], "Si93": [6.69, 1.04, 2.08], "Si94": [9.17, 0.13, 5.87], "Si95": [4.92, 0.19, 9.16], "Si96": [4.42, 5.98, 3.3], "Si97": [4.96, 5.7, 8.7], "Si98": [6.57, 5.06, 5.15], "Si99": [0.39, 1.11, 0.57], "Si100": [9.43, 0.71, 2.86], "Si101": [6.05, 7.44, 0.16], "Si102": [0.29, 4.42, 3.88], "Si103": [0.62, 4.0, 6.96], "Si104": [0.92, 8.96, 0.34], "Si105": [0.73, 6.83, 5.68], "Si106": [1.29, 8.92, 7.8], "Si107": [9.85, 8.82, 6.84], "Si108": [4.48, 3.11, 2.29], "Si109": [10.15, 2.64, 4.91], "Ba110": [2.97, 7.76, 3.92]}}, "gap_in_hse06_ev": 4.63, "gap_in_r2scan_ev": 3.67, "levels": [{"charges": "0/−1", "above_valence_edge_in_hse06_ev": null, "below_conduction_edge_in_hse06_ev": null, "notes_on_hse06": ["Here there is no value, as our model of point charges can't reliably place the carriers of charge −1."]}, {"charges": "−1/−2", "above_valence_edge_in_hse06_ev": null, "below_conduction_edge_in_hse06_ev": null, "notes_on_hse06": ["Here there is no value, as our model of point charges can't reliably place the carriers of charge −1."]}], "states_in_hse06": [{"charge": "0", "unpaired_electrons": 2, "carriers": "some trapped elsewhere in the film", "lowest_of_the_charges_tried_at_fermi_levels": "unknown, as one charge has no reliable energy", "formation_energy_in_r2scan_ev": 3.09, "correction_included_in_hse06_ev": 0.16, "bonds_of_the_added_Ba": "O at 2.49, O at 2.73, O at 2.82, N at 2.84, N at 2.88, N at 3.04 Å", "atoms_with_most_spin": [{"atom": "N3", "spin": 0.8, "from_the_added_atom_angstrom": 4.4, "bonds": "Si at 1.68, Si at 1.71 Å"}, {"atom": "N11", "spin": 0.74, "from_the_added_atom_angstrom": 4.5, "bonds": "Si at 1.67, Si at 1.70 Å"}], "unpaired_electrons_tried_in_either_method": [0, 2], "starts": {"HSE06": 4, "r²SCAN": 38}, "largest_force_ev_per_angstrom": 0.012, "relaxed_positions_of_atoms_that_moved_over_0.15_angstrom": {"N3": [4.68, 7.82, 4.14], "N5": [6.21, 3.49, 5.63], "N6": [2.48, 7.09, 5.46], "N9": [10.61, 3.58, 8.03], "N11": [1.94, 12.02, 0.71], "N20": [11.05, 1.29, 9.61], "N27": [0.57, 3.22, 0.13], "N35": [4.67, 5.18, 4.65], "N36": [2.75, 6.33, 2.76], "N42": [8.96, 2.88, 6.02], "O49": [1.17, 10.0, 1.6], "O52": [1.71, 5.5, 0.47], "O56": [7.78, 3.86, 1.86], "O58": [5.27, 4.6, 2.24], "O64": [5.56, 2.17, 1.57], "O65": [7.67, 5.16, 4.02], "O66": [1.28, 3.95, 2.63], "Si74": [2.43, 11.04, 1.96], "Si76": [7.35, 2.46, 6.42], "Si85": [4.54, 3.51, 5.08], "Si86": [1.79, 4.01, 1.06], "Si92": [0.41, 2.92, 9.12], "Si96": [3.6, 6.5, 4.12], "Si98": [6.38, 5.17, 5.03], "Si99": [0.32, 1.57, 0.52], "Si104": [0.91, 8.82, 0.45], "Ba110": [0.78, 9.75, 4.38]}}, {"charge": "−1", "unpaired_electrons": 1, "carriers": "some trapped elsewhere in the film", "lowest_of_the_charges_tried_at_fermi_levels": "unknown, as one charge has no reliable energy", "bonds_of_the_added_Ba": "O at 2.46, O at 2.64, O at 2.71, N at 2.85, N at 2.88, N at 3.02 Å", "atoms_with_most_spin": [{"atom": "N3", "spin": 0.8, "from_the_added_atom_angstrom": 4.4, "bonds": "Si at 1.68, Si at 1.71 Å"}], "other_minima": [{"uncorrected_energy_over_this_in_hse06_ev": 0.23, "unpaired_electrons": 1}], "unpaired_electrons_tried_in_either_method": [1], "starts": {"HSE06": 3, "r²SCAN": 19}, "largest_force_ev_per_angstrom": 0.037, "relaxed_positions_of_atoms_that_moved_over_0.15_angstrom": {"N3": [4.67, 7.82, 4.15], "N4": [7.66, 3.1, 8.06], "N5": [6.2, 3.49, 5.63], "N6": [2.47, 7.1, 5.46], "N9": [10.6, 3.59, 8.03], "N11": [1.96, 11.99, 0.72], "N20": [11.05, 1.3, 9.59], "N27": [0.55, 3.22, 0.13], "N35": [4.66, 5.18, 4.67], "N36": [2.74, 6.33, 2.77], "N42": [8.95, 2.89, 6.02], "O49": [1.17, 9.86, 1.81], "O52": [1.72, 5.48, 0.46], "O56": [7.8, 3.85, 1.84], "O58": [5.33, 4.6, 2.29], "O64": [5.57, 2.18, 1.57], "O65": [7.66, 5.14, 4.02], "Si74": [2.38, 11.03, 1.94], "Si76": [7.34, 2.46, 6.41], "Si85": [4.53, 3.51, 5.08], "Si86": [1.8, 3.97, 1.03], "Si92": [0.39, 2.92, 9.14], "Si96": [3.58, 6.5, 4.13], "Si98": [6.37, 5.17, 5.03], "Si99": [0.42, 1.52, 0.51], "Si104": [0.91, 8.83, 0.54], "Ba110": [0.79, 9.79, 4.42]}}, {"charge": "−2", "unpaired_electrons": 0, "lowest_of_the_charges_tried_at_fermi_levels": "unknown, as one charge has no reliable energy", "formation_energy_in_r2scan_ev": 5.56, "correction_included_in_hse06_ev": 0.07, "bonds_of_the_added_Ba": "O at 2.46, O at 2.65, O at 2.73, N at 2.87, N at 2.87, N at 3.15, N at 3.18 Å", "unpaired_electrons_tried_in_either_method": [0], "starts": {"HSE06": 2, "r²SCAN": 10}, "largest_force_ev_per_angstrom": 0.018, "relaxed_positions_of_atoms_that_moved_over_0.15_angstrom": {"N3": [4.86, 7.65, 4.02], "N5": [6.21, 3.48, 5.63], "N6": [2.47, 7.13, 5.46], "N9": [10.61, 3.57, 8.02], "N11": [1.96, 12.06, 0.78], "N20": [11.06, 1.29, 9.6], "N27": [0.54, 3.24, 0.12], "N35": [4.62, 5.13, 4.67], "N36": [2.68, 6.33, 2.81], "N42": [8.96, 2.9, 6.01], "N43": [6.93, 9.21, 4.78], "O49": [1.17, 9.88, 1.77], "O52": [1.72, 5.48, 0.47], "O56": [7.81, 3.85, 1.83], "O58": [5.34, 4.59, 2.3], "O64": [5.57, 2.17, 1.58], "O65": [7.65, 5.13, 4.02], "O66": [1.29, 3.93, 2.62], "Si74": [2.37, 11.04, 1.95], "Si76": [7.35, 2.46, 6.4], "Si85": [4.53, 3.48, 5.09], "Si86": [1.8, 3.97, 1.04], "Si92": [0.4, 2.92, 9.14], "Si96": [3.68, 6.54, 4.08], "Si98": [6.33, 5.19, 5.01], "Si99": [0.41, 1.54, 0.53], "Si104": [0.91, 8.82, 0.52], "Ba110": [0.86, 9.67, 4.39]}}]}